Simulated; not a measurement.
{"formula": "ScAl", "space_group": "Pm-3m", "property": "relaxed structure and ground state", "method": {"name": "PBEsol", "program": "VASP 6.6.1", "in_general": "The crystal is relaxed with density functional theory in VASP, a plane-wave PAW code, using PBEsol, a GGA functional, with spin. DFT starts from a learned potential's guess (PET-MAD or PET-OMat) where that lies near the starting structure, and from the starting structure too where the guess goes far. A few collinear magnetic orders are tried wherever a moment survives, and the relaxation keeps the starting symmetry unless such an order lowers it. All this is at 0 K, for perfectly ordered crystals, without zero-point energy, spin–orbit coupling, a Hubbard U or long-range dispersion forces. VASP gives the energies, forces and stresses, and our own optimiser moves the atoms and the cell, with the stress corrected for the finite cutoff."}, "values": {"volume_Å3_per_atom": 18.72, "density_g_per_cm3": 3.19, "formation_energy_eV_per_atom": -0.468, "band_gap_eV": 0.0, "magnetic_order": "none"}, "structure": {"cell": {"a": 3.346}, "sites": [["Sc", "1a", 0, 0, 0], ["Al", "1b", 0.5, 0.5, 0.5]], "relaxed_in": "PBEsol", "starting_structure": "a calculated one from the Materials Project", "before_relaxation": {"space_group": "Pm-3m", "cell": {"a": 3.37}, "sites": [["Sc", "1a", 0, 0, 0], ["Al", "1b", 0.5, 0.5, 0.5]]}}, "notes_on_the_results": {"notes": ["Relaxed ScAl: space group Pm-3m, 2 atoms in the primitive cell, 18.72 Å³ per atom, 3.19 g/cm³", "Neighbours: Sc has 8 Al at 2.90 Å and 6 Sc at 3.35 Å. Al has 8 Sc at 2.90 Å [cube]. The shortest Al–Al distance is 3.35 Å.", "Formation energy: −0.468 eV per atom, from hcp Sc (space group P6_3/mmc) and fcc Al (space group Fm-3m).", "Magnetism: no moments. No lower state came from starting with parallel spins.", "Band gap (PBEsol): none, so it is a metal. The density of states at the Fermi level, averaged over about 0.1 eV, is 0.38 per eV per atom."]}, "run_times": {"this_calculation": ["VASP, PBEsol single point, 3 runs (2 atoms, light settings): from 6 s (11×11×11 k-mesh) to 11 s (11×11×11 k-mesh, spin-polarised) on 16 vCPUs, summing to 26 s.", "The learned potential PET-OMat, finite-difference Hessian to precondition DFT's relaxation, 2 runs (2 atoms): 8 to 10 s each on 4 vCPUs.", "VASP, PBEsol relaxation, 2 runs (2 atoms, 3 steps): 19 s (1,372 k-points) and 29 s (2,916 k-points) on 16 vCPUs (AMD EPYC).", "VASP, PBEsol single point with band energies (2 atoms, 1,372 k-points, bands at 118 k-points): 13 s on 16 vCPUs (AMD EPYC).", "Together these used 24 vCPU-minutes."]}}